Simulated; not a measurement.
{"formula": "TmOsB2", "space_group": "Pnma", "property": "orbital make-up of the electronic states", "method": {"name": "r²SCAN, with Löwdin's projections of the states", "program": "our DFT code", "known_error": "In our tests on 61 crystals, our DFT code and VASP agreed within 0.05 eV on a centre and 1 point on a share nine times in ten, but another choice of orbitals often changes a share by 10 to 60% of itself, and typically moves a centre by 0.1 eV, or by 0.3 for an early metal's d and 0.7 for a metal's p."}, "notes": ["Our DFT code projects the states on free atoms' orbitals, made orthogonal by Löwdin's method, and our own script averages over energy, so counts and shares are approximate.", "A shell's centre is the mean energy of the middle 80% of its filled states, over all its element's atoms, and its marks are the means around their 10% and 90% points. Its count includes its share of the bonds, so a formally empty shell has one too.", "Energies are from the Fermi level, and states are counted down to −12 eV, or −17 for Tm 5d and B 2p. A shell may have gaps between its marks, so its centre is a mean and needn't be a level. Weight in a distant band can pull a mark far out, and the centre too.", "Densities of states are of both spins, and are converged to about 5%, except beside narrow peaks and in dips. Those at the Fermi level are averaged over about 0.1 eV, so beside a steep edge they take in its tail.", "The rest of the states lies in shells that aren't named, such as most elements' outer s, or in no orbital, as between the atoms. Most metals' empty p shells aren't projected on, so their neighbours' counts and shares take in part of that weight.", "The d shell of Tm is wide enough to take in part of the neighbours' states, so its weight in the filled states and at the Fermi level can be too high.", "These states are calculated without spin–orbit coupling, which would split Os 5d.", "The remaining notes are on the crystal's structure and ground state.", "Tm is calculated as trivalent, with its 4f electrons held in the core, so their moment and levels are left out. Its PAW file is pslibrary's, regenerated with an added f projector that was set by agreement with VASP.", "The ground state's values with spin–orbit coupling are our DFT code's without it, plus the changes that VASP finds in r²SCAN, since our DFT code can't add it with our PAW files that hold 4f electrons in the core."], "structure": {"cell": {"a": 5.812, "b": 5.257, "c": 6.313}, "sites": [["Tm", "4c", 0.0096, 0.25, 0.1664], ["Os", "4c", 0.1772, 0.25, 0.6809], ["B", "8d", 0.1393, 0.5817, 0.4618]], "relaxed_in": "r²SCAN", "starting_structure": "a calculated one from the Materials Project"}, "values": {"filled_shells": {"Tm 5d": {"electrons_per_atom": 2.2, "centre_eV": -3.25, "lower_mark_eV": -8.4, "upper_mark_eV": -0.7}, "Os 5d": {"electrons_per_atom": 6.8, "centre_eV": -3.3, "lower_mark_eV": -6.5, "upper_mark_eV": -0.9}, "B 2p": {"electrons_per_atom": 2.5, "centre_eV": -4.47, "lower_mark_eV": -8.8, "upper_mark_eV": -1.2}}, "states_at_the_fermi_level_per_eV_per_atom": 0.35, "mean_states_per_eV_per_atom_in_ranges_from_the_fermi_level": {"−1.5 to 0 eV": 0.42, "−0.3 to 0 eV": 0.46, "0 to 0.3 eV": 0.36, "0 to 1.5 eV": 0.22}, "shares_at_the_fermi_level_percent": {"Os 5d": 53, "B 2p": 26, "Tm 5d": 15, "the rest": 6}, "states_at_the_fermi_level_per_eV_per_atom_of_its_element": {"Tm 5d": 0.22, "Os 5d": 0.73, "B 2p": 0.18}}, "ground_state": {"method": "r²SCAN", "program": "our DFT code", "energy_above_hull_meV_per_atom": 0, "magnetic_order_without_4f_moments": "none"}, "notes_on_the_results": {"notes": ["Within 1.5 eV of the Fermi level the density of states, per eV and atom and averaged over about 0.1 eV, is highest (0.69) at −1.10 eV. Within 1.5 eV of the Fermi level it is lowest (0.063) at +0.95 eV."]}, "run_times": {"this_property": ["Our DFT code, r²SCAN single point with density of states (16 atoms, 252 k-points, 1,716-point k-mesh for the density of states): 30 s on 16 vCPUs (AMD EPYC)."]}}